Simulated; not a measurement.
{"formula": "LiSr2TaN3F", "space_group": "Pbca", "property": "effective masses", "method": {"name": "r²SCAN without spin–orbit coupling or phonons, as the bare bands' conductivity masses, averaged over each edge's carriers at 300 K", "program": "The DFT code and BoltzTraP2 26.3.1", "known_error": "We have no test on bands as narrow as its holes', whose masses depend strongly on the functional, and whose real carriers often hop as small polarons, while in our tests the electrons' masses of 12 semiconductors were 8% off HSE06's."}, "notes": ["A carrier's mass is the harmonic mean over directions.", "The distance to the next band is the least at one k-point, among the states within 0.1 eV of the edge.", "A density-of-states mass gives the effective density of states at 300 K, and can lie under the conductivity mass where a band isn't parabolic.", "Coordinates of k are in the reciprocal axes of the conventional cell.", "The remaining notes are on the crystal's structure and ground state.", "The gap in r²SCAN is typically 20 to 30% too narrow, by our tests."], "structure": {"cell": {"a": 5.626, "b": 15.869, "c": 10.747}, "sites": [["Li", "8c", 0.2064, 0.0219, 0.1657], ["Sr", "8c", 0.2047, 0.0854, 0.4497], ["Sr", "8c", 0.2184, 0.2149, 0.1311], ["Ta", "8c", 0.1642, 0.1339, 0.8447], ["N", "8c", 0.1778, 0.611, 0.6805], ["N", "8c", 0.1906, 0.249, 0.3818], ["N", "8c", 0.2488, 0.5754, 0.994], ["F", "8c", 0.0431, 0.5825, 0.2552]], "relaxed_in": "r²SCAN", "starting_structure": "a calculated one from the Materials Project"}, "values": {"electron_mass_mₑ": 2.5, "electron_masses_by_direction_mₑ": {"along b": 1.4, "along a": 2.3, "along c": 25}, "electron_density_of_states_mass_mₑ": 6.9, "effective_density_of_conduction_states_at_300_K_per_cm3": 4.5e+20, "conduction_bottom_at": "near k = (0.11, 0, 0.36)", "distance_to_the_next_conduction_band_eV": 0.0, "hole_mass_mₑ": 4.8, "hole_masses_by_direction_mₑ": {"along a": 2.6, "along b": 6.9, "along c": 10}, "hole_density_of_states_mass_mₑ": 4.3, "effective_density_of_valence_states_at_300_K_per_cm3": 2.2e+20, "valence_top_at": "Γ", "distance_to_the_next_valence_band_eV": 0.0}, "ground_state": {"method": "r²SCAN", "program": "dft", "energy_above_hull_meV_per_atom": 0, "magnetic_order": "none"}, "notes_on_the_results": {"notes": ["Two bands meet at the conduction bottom, to within 5 meV."]}, "run_times": {"this_property": ["r²SCAN single point with band energies, 7 runs (64 atoms, 12 k-points): from 9 s (bands at 1 k-point) to 2.8 min (bands at 320 k-points) on 16 vCPUs (AMD EPYC), summing to 12 min.", "BoltzTraP2, band interpolation and Boltzmann transport (64 atoms, 20 bands, 469 irreducible k-points): 10 s on 4 vCPUs (AMD EPYC).", "Together these used 3.1 vCPU-hours."]}}